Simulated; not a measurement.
{"formula": "CdZnS2", "space_group": "Pmc2_1", "property": "band gap", "method": {"name": "HSE06, without phonons or spin–orbit coupling, but for the values that name the coupling", "program": "dft", "known_error": "In our tests on 150 semiconductors to which it gave 1 to 4 eV, HSE06 missed the measured gap by 0.3 eV on average, and was up to about 1 eV too narrow in ionic ones."}, "structure": {"cell": {"a": 3.951, "b": 6.937, "c": 6.517}, "sites": [["Cd", "2a", 0, 0.1717, 0], ["Zn", "2b", 0.5, 0.3381, 0.4962], ["S", "2a", 0, 0.1804, 0.3904], ["S", "2b", 0.5, 0.3532, 0.8548]], "relaxed_in": "r²SCAN", "starting_structure": "a calculated one from the Alexandria database"}, "values": {"band_gap_eV": 2.62, "gap_type": "direct", "valence_top_at": "Γ", "conduction_bottom_at": "Γ", "least_direct_gap_eV": 2.62, "band_gap_with_spin_orbit_eV": 2.61}, "ground_state": {"method": "r²SCAN", "program": "dft", "energy_above_hull_meV_per_atom": 13, "band_gap_eV": 2.01, "magnetic_order": "none"}, "notes_on_the_results": {"notes": ["The gap with spin–orbit coupling is HSE06's, less the 0.01 eV that the coupling takes from the gap in r²SCAN on this structure."]}, "run_times": {"this_property": ["HSE06 single point (8 atoms, 54 k-points): 23 s on 16 vCPUs (Intel Xeon).", "r²SCAN+SOC single point with band energies (8 atoms, 54 k-points, with a search for the band edges): 79 s on 16 vCPUs (AMD EPYC).", "Together these used 27 vCPU-minutes.", "Of these, the runs added for a study of the band edges with spin–orbit coupling used 21 vCPU-minutes."]}}